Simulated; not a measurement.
{"material": "amorphous H₄₆Si₃₀N₁₄O₁₀ at 1.978 g/cm³", "nominal_atomic_percent": {"H": 46.0, "N": 14.0, "O": 10.0, "Si": 30.0}, "how_its_cells_were_made": "Learned potentials (NEPs) cooled 6 melts of about 150 atoms (starting temperature 2900 to 3500 K) at 6.4 to 31 K/ps, at the stated density. Of several coolings of each, the amorphous one of lowest energy was annealed by the learned potential PET-MAD. The amorphous ones were 6 from the NEP fitted to PBEsol. VASP, in r²SCAN+rVV10 without spin, then relaxed each glass's atoms at 0 K. Springs hindered gas molecules from forming while it was hot, and O from bonding to C or H. The density is an input. So fast a quench leaves far more dangling bonds than a real film has, and the composition may really crystallise or unmix.", "remarks": ["Some of these results are doubtful; see the notes after them."], "cell": "Number 3 of 6. One cell's values scatter about the glass's.", "atoms_in_the_cell": {"H": 69, "N": 21, "O": 15, "Si": 45}, "structure": {"method": "A learned potential's quench, last relaxed in r²SCAN+rVV10 by our DFT code.", "cubic_cell_side_angstrom": 11.617, "positions_angstrom": {"H": [[8.35, 6.95, 6.16], [4.31, 10.37, 3.26], [1.87, 7.98, 5.06], [3.65, 8.18, 4.01], [1.09, 8.42, 0.08], [9.58, 4.46, 2.99], [7.29, 6.95, 8.12], [6.12, 3.09, 2.16], [8.4, 1.77, 10.83], [7.65, 11.25, 10.31], [6.63, 5.14, 3.35], [0.91, 4.42, 5.91], [6.5, 10.01, 3.32], [0.06, 3.18, 3.91], [0.55, 11.11, 10.57], [7.16, 9.2, 9.11], [6.26, 0.77, 2.85], [0.7, 2.88, 7.79], [9.28, 4.13, 7.6], [2.96, 10.7, 8.88], [2.42, 0.09, 2.72], [6.1, 6.22, 6.11], [10.75, 8.58, 0.38], [8.87, 4.16, 10.15], [8.12, 2.42, 8.87], [8.33, 2.44, 3.38], [9.56, 9.62, 1.94], [10.03, 2.59, 9.03], [2.08, 4.73, 8.38], [6.13, 1.22, 9.65], [7.39, 0.17, 8.0], [4.21, 4.56, 2.05], [4.49, 6.21, 3.66], [3.18, 11.15, 6.71], [9.44, 6.42, 8.22], [1.26, 9.64, 9.59], [6.5, 7.54, 3.76], [4.14, 3.92, 6.29], [10.29, 3.24, 5.94], [8.78, 2.18, 1.47], [5.3, 9.08, 1.22], [4.49, 3.09, 3.95], [9.19, 8.31, 9.33], [5.78, 10.52, 6.75], [8.93, 7.33, 1.42], [7.4, 4.68, 7.44], [3.89, 0.5, 4.64], [8.8, 9.45, 11.29], [2.15, 4.29, 3.65], [11.47, 0.73, 9.41], [4.91, 11.33, 0.93], [8.65, 6.62, 3.49], [8.52, 11.09, 6.17], [7.49, 6.1, 10.55], [2.28, 1.17, 8.56], [1.07, 11.2, 7.02], [7.69, 4.38, 0.62], [8.76, 4.92, 5.21], [3.7, 1.61, 6.74], [1.73, 1.13, 5.47], [0.47, 10.26, 1.15], [6.66, 1.11, 5.26], [0.11, 11.08, 2.9], [2.36, 5.86, 1.83], [5.98, 1.76, 0.22], [1.67, 6.71, 3.59], [10.55, 1.55, 2.9], [4.9, 8.7, 5.45], [6.98, 3.45, 5.11]], "N": [[3.72, 0.91, 10.64], [3.8, 2.0, 1.62], [1.1, 1.2, 0.83], [1.55, 2.95, 10.28], [6.31, 3.8, 10.01], [4.99, 8.36, 8.05], [10.42, 0.9, 7.08], [10.85, 9.75, 7.9], [8.62, 11.47, 3.62], [0.87, 3.86, 1.39], [3.49, 7.51, 0.27], [6.12, 2.51, 7.37], [3.94, 3.1, 8.85], [2.01, 10.28, 4.51], [10.83, 10.6, 5.2], [11.47, 6.54, 1.85], [1.3, 5.92, 11.11], [10.08, 0.09, 0.42], [10.97, 6.14, 4.56], [11.27, 4.85, 9.14], [5.06, 5.62, 8.38]], "O": [[1.56, 8.55, 7.39], [10.67, 2.65, 11.42], [5.84, 7.79, 10.68], [3.25, 6.7, 6.69], [5.13, 10.26, 10.05], [7.56, 11.0, 1.19], [2.88, 10.13, 11.38], [2.37, 9.14, 2.12], [3.94, 5.07, 10.8], [0.0, 7.53, 9.27], [10.24, 6.3, 11.13], [11.59, 8.65, 3.54], [2.95, 7.02, 9.3], [5.84, 6.64, 1.47], [8.56, 9.01, 4.89]], "Si": [[0.65, 2.71, 0.12], [6.67, 2.41, 9.01], [1.77, 7.32, 6.35], [3.63, 10.88, 10.17], [2.71, 0.01, 5.39], [4.69, 1.09, 0.45], [10.2, 1.15, 8.78], [5.86, 6.38, 3.1], [4.8, 4.42, 9.57], [6.52, 5.84, 7.49], [2.92, 6.34, 10.77], [1.0, 3.84, 8.88], [4.43, 2.8, 7.21], [5.75, 9.04, 6.61], [3.16, 9.47, 3.5], [9.19, 9.31, 8.24], [8.03, 8.38, 6.35], [7.18, 2.28, 6.01], [0.36, 10.15, 4.01], [10.28, 7.25, 0.84], [4.68, 3.23, 2.48], [7.63, 4.65, 10.78], [4.03, 6.94, 8.08], [5.15, 7.78, 0.55], [2.86, 2.0, 9.64], [2.41, 8.81, 0.55], [0.11, 5.68, 6.06], [8.37, 11.33, 9.03], [9.03, 10.38, 0.79], [0.19, 11.43, 0.33], [9.57, 1.95, 6.0], [9.43, 1.69, 0.25], [1.1, 5.53, 1.17], [7.14, 11.21, 2.77], [1.24, 3.28, 3.02], [2.25, 1.41, 2.12], [10.22, 5.24, 7.81], [5.79, 8.89, 9.49], [11.52, 6.18, 10.15], [9.35, 1.43, 3.76], [9.44, 5.51, 4.04], [11.24, 11.03, 6.8], [0.53, 8.89, 8.59], [0.26, 7.05, 3.43], [9.13, 10.53, 4.94]]}}, "density": {"method": "It's an input.", "g_per_cm3": 1.98}, "pressure": {"method": "The static pressure at that density, in r²SCAN+rVV10 by our DFT code.", "known_error": "It was within 1.5 GPa of VASP's in 19 films. It depends on the quench, and isn't a prediction of a deposited film's stress.", "gpa": 4.1}, "thermal_conductivity": {"method": "Calculated by the harmonic theory of Allen and Feldman, in r²SCAN+rVV10 without spin, by our plane-wave PAW DFT code. That relaxed the cell's atoms again at its volume, to 0.003 eV/Å, and found its force constants by perturbation theory, at 500 eV and the k-point (¼, ¼, ¼). They were interpolated to 4×4×4 wavevectors, with the long-ranged forces of the Born charges. A mode's diffusivity sums its couplings to the others by the heat flux, and we gave that sum's delta function a Gaussian's standard deviation of 1.6 meV, which is four spacings of the lower half of the modes. The modes have Bose–Einstein statistics, and the structure is frozen at every temperature. Anharmonicity, the long free paths of sound waves, any electrons' heat and a film's interfaces are left out.", "known_error": "It failed its check, and can read far too low. For 17 films of silicon nitride, silicon and carbon at room temperature, it gave a median 0.7 of the measured value, and 0.4 to 1.0 for eight in ten. It told them apart no better than one constant does. Hydrogenated silicon came out at a third of the measured value, and a bulk diamond-like carbon at under a tenth. Three carbon films read 0.8 to 1.5 at room temperature, and 0.4 to 0.9 at 100 K.", "cautions": ["Some of these results are doubtful; see the notes after them."], "at_300_k_w_per_m_k": 0.545, "along_x_y_and_z_at_300_k_w_per_m_k": [0.48, 0.6, 0.555], "by_temperature_w_per_m_k": {"100 K": 0.304, "150 K": 0.39, "200 K": 0.451, "250 K": 0.502, "300 K": 0.545, "400 K": 0.611, "500 K": 0.655, "600 K": 0.685}, "notes_on_the_results": {"cautions": ["In this cell, some interpolated modes away from Γ are imaginary, and are left out."]}}, "dielectric_response": {"method": "Perturbation theory in r²SCAN+rVV10 by our DFT code, on a shifted 2×2×2 mesh, with the ions' part from the harmonic modes at Γ. One soft mode can dominate that part in a cell.", "known_error": "These weren't checked against measurements, and defect levels in a quenched cell's gap can inflate them. In 16 cells the electronic constant was a median 7% above that of a method in VASP, and the static one 11%.", "electronic_dielectric_constant": 3.39, "static_dielectric_constant": 5.32, "mean_born_charges_e": {"H": -0.42, "N": -2.29, "O": -1.92, "Si": 2.35}}, "notes_on_the_results": {"remarks": ["The cells together hold free molecules, which a real film might lose: 1 H6Si2."]}, "run_times": ["r²SCAN+rVV10 relaxation, perturbation theory with a field and Allen–Feldman sums in our DFT code (150 atoms): 1,834 s on 16 vCPUs (AMD EPYC)."]}